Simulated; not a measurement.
{"formula": "Ba3Ga2SnGe", "space_group": "Imm2", "property": "Bader charges", "method": {"name": "r²SCAN, with Bader's analysis of the density", "program": "our DFT code", "known_error": "In our tests on over 100 crystals, our DFT code's and VASP's mean charges of an element differed by 0.01 e in the median, and by about 0.3 e at most, in perchlorates, where our DFT code's match a calculation with all the electrons."}, "notes": ["Sites are numbered by element in the order of the structure's list, and are given only where an element's atoms differ by 0.05 e or more.", "A Bader charge is not an oxidation state: in a salt it's usually smaller, and in an alloy it also counts how the atoms share the space.", "Our own script averages the atoms' charges, and gives any maximum of the density on a bond between two like atoms of a non-metal or metalloid to those atoms.", "Electrons between the atoms, as in an electride, count as an atom's unless the density has a maximum there.", "The values leave out spin–orbit coupling."], "structure": {"cell": {"a": 4.464, "b": 5.16, "c": 20.165}, "sites": [["Ba", "2a", 0, 0, 0], ["Ba", "2a", 0, 0, 0.3633], ["Ba", "2b", 0, 0.5, 0.6758], ["Ga", "2b", 0, 0.5, 0.1144], ["Ga", "2b", 0, 0.5, 0.236], ["Sn", "2a", 0, 0, 0.8127], ["Ge", "2a", 0, 0, 0.5446]], "relaxed_in": "r²SCAN", "starting_structure": "a calculated one from the Open Quantum Materials Database"}, "values": {"mean_charges_e": {"Ba": 1.18, "Ga": -0.5, "Sn": -1.23, "Ge": -1.33}, "charges_of_unlike_sites_e": {"Ba1": 1.17, "Ba2": 1.16, "Ba3": 1.22, "Ga1": -0.45, "Ga2": -0.54}, "mean_basin_volumes_Å3": {"Ba": 31.6, "Ga": 26.9, "Sn": 44.2, "Ge": 39.4}}, "ground_state": {"method": "r²SCAN", "program": "our DFT code", "energy_above_hull_meV_per_atom": 9, "magnetic_order": "none"}, "run_times": {"this_property": ["Our DFT code, r²SCAN single point with Bader charges (7 atoms, 384 k-points): 44 s on 4 vCPUs (AMD EPYC)."]}}